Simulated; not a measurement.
{"material": "amorphous SiO₂/largely crystalline HfO₂ with an oxide layer of Dy, at 10.9×10¹⁴ cations/cm²", "family": "thinner and thicker dipole layers between amorphous silica and largely crystalline hafnia", "design": {"dopant": "Dy", "codopant": null, "share": 50, "cations": 12}, "added_cations_1e14_per_cm2": {"Dy": 10.88}, "method": "Learned potentials made this structure. NEP89 quenched the two films, and PET-MAD relaxed them, and then, with every mass set to 25 u, melted the middle of the stack at 5000 K, held it at 3200 K for 4.5 ps, cooled it to 1400 K in 9 ps and then to 100 K, and relaxed it. r²SCAN in our DFT code at 500 eV (PAW, Γ point, dipole correction) then relaxed it for up to 12 steps, towards 0.12 eV/Å. Atoms tagged 0 stayed where the potentials put them, and those tagged 2 moved as one body. The undoped stacks' and crystalline oxides' values were calculated beforehand in our DFT code, with the same PAW files. A threshold shift is the vacuum step of a blank, which is the same stack with a layer of HfO₂, less this stack's. The learned potential is poor for open 4f shells, so it melted Y in place of Dy, and only the DFT relaxation tells the two apart. There Dy is trivalent, with its 4f electrons held in the core, so their levels are left out of the gap. The blank's layer has as many cations as this one. What HSE06 adds to the blank is taken from a blank with eight. No cell was tested for whether bonds still join the silica to the hafnia.", "check_against_measurements": "At this dose the method failed its check. With La, Al and Y, mean shifts from the blank were 0.37 V off, where predicting no shift gives 0.29, though the three came out in the measured order. From the stack with no layer, which wasn't the check's zero, they were 0.20 V off. The measured values were interpolated or scaled from other doses, and the other elements and quantities are unchecked at this one. Measured with Dy alone, in other stacks: about −0.25 V from a 1 nm cap, of which an unknown share reached the interface (Van Elshocht et al., Journal of Vacuum Science and Technology B 27, 209, 2009).", "limits": "There is no silicon channel, gate metal or fixed charge, and the layer was put at the interface by hand. The potentials have no explicit long-range electrostatics. PET-MAD's energies favour large dipoles more than r²SCAN's do, so it probably exaggerates differences between layers. The slab's free faces can set its gap. The melt's height is fixed by an assumed volume for each oxide, which the added thickness mostly repeats.", "note": "This is one small glass. Its step scatters from glass to glass by 0.6 to 1.2 V, depending on the layer, so only the mean of many is a prediction. A state's shares are as our DFT code divides it among the atoms, and another division would give other shares.", "caution": "Some of these results are doubtful; see the notes after them.", "zero_of_the_shifts": "The blank only adds HfO₂ to HfO₂, which should shift nothing, yet its vacuum step lies 0.41 ± 0.05 V from that of the stack with no layer, for an unknown cause. So the zero of these shifts is unsure by about that much, and those from the blank were mostly more negative than the measured ones.", "threshold_shift_of_all_cells_V": {"mean": -0.648, "standard_error": 0.07, "cells": 127, "mean_from_the_stack_with_no_layer": -0.243}, "r2SCAN": {"vacuum_step_hafnia_less_silica_eV": -2.475, "slab_gap_eV": 3.412, "highest_filled_state_shares": {"O": 0.95, "Si": 0.04, "Hf": 0.0, "Dy": 0.01}, "lowest_empty_state_shares": {"O": 0.4, "Si": 0.0, "Hf": 0.6, "Dy": 0.0}, "threshold_shift_V": 0.925, "largest_force_left_eV_per_angstrom": 0.837, "dopants": {"Dy": {"effective_coordination_number": 5.27, "oxygen_bond_angstrom": 2.257, "share_of_its_oxygens_on_Si": 0.45, "share_of_its_oxygens_on_Hf": 0.48}}, "Si_O_Si_bridges": 39, "oxygens_on_one_Si": 18, "O_O_bonds": 0}, "structure_from_the_learned_potentials": {"cell_angstrom": [10.5, 10.5, 31.0], "elements": "O Si Si O O O Si O O O O Si O Si Si O Si Si O O O Si Si O O O O O O O O O Si O O O Si Si O O O Si O O O O Si O Si O Si O O O O Si O O Si Si O O Si Si O O Si O Si O O O Hf O O Hf O O Hf O O O Hf Hf Hf O O Hf O O Hf O O Hf O O O Hf O O O O O O Hf Hf O O O O O O O O O O O Hf Hf O O O O O O Hf Hf O O Hf O O Hf Hf Hf O O O O Hf O Hf Hf Hf Dy O O O O O Dy O O O O Dy O Dy Dy O Dy O O Dy O O Dy O Dy Dy Dy O Dy O", "tags": "110111100111101011111011101101111001010000000011000001100111110010010000122122112221122122111222111111122111211212221221112122122211222221111221111111111111111111111111111111", "positions_angstrom": [[1.258, 2.488, 9.913], [1.701, 8.094, 9.604], [0.545, 3.571, 9.023], [9.894, 6.052, 12.288], [10.456, 4.602, 10.217], [6.164, 2.989, 14.964], [5.019, 3.427, 13.852], [4.433, 6.752, 5.436], [5.133, 9.379, 5.932], [9.374, 9.45, 11.048], [4.846, 5.482, 9.659], [10.03, 6.114, 10.67], [9.082, 1.387, 10.264], [8.955, 9.348, 7.073], [7.503, 9.317, 14.961], [5.259, 4.156, 5.492], [2.5, 1.497, 13.693], [9.37, 9.591, 12.672], [2.719, 0.638, 12.308], [4.634, 10.291, 10.57], [6.893, 0.317, 15.14], [8.358, 6.497, 8.327], [3.38, 9.844, 11.511], [5.976, 3.406, 18.757], [1.61, 6.448, 13.76], [4.256, 7.725, 7.874], [8.677, 6.496, 9.898], [10.483, 8.517, 13.254], [6.817, 6.023, 8.25], [4.568, 5.507, 17.76], [1.374, 2.688, 13.421], [7.957, 9.143, 13.389], [5.863, 0.314, 9.68], [9.848, 2.943, 8.049], [9.446, 10.3, 8.287], [3.821, 8.657, 12.471], [4.066, 5.213, 5.87], [0.071, 6.919, 13.504], [5.896, 3.523, 7.903], [5.955, 1.586, 5.977], [10.474, 4.151, 5.76], [6.244, 3.152, 6.357], [1.408, 8.662, 8.11], [2.59, 8.597, 5.869], [10.284, 9.016, 6.148], [8.441, 7.936, 7.647], [6.011, 4.974, 18.262], [6.267, 1.754, 10.313], [6.064, 0.06, 6.591], [7.864, 3.404, 6.17], [1.165, 8.214, 6.577], [2.559, 4.74, 5.423], [1.379, 4.453, 7.926], [7.231, 9.944, 9.748], [3.878, 2.278, 14.125], [1.242, 4.994, 6.374], [0.971, 6.608, 6.406], [2.662, 6.778, 9.588], [6.821, 2.96, 11.247], [8.804, 10.411, 9.816], [5.656, 3.197, 12.366], [7.006, 4.187, 10.206], [9.262, 3.897, 6.835], [3.867, 6.323, 8.663], [2.212, 9.323, 10.486], [5.434, 0.229, 8.091], [4.122, 8.143, 6.276], [0.46, 7.363, 10.313], [6.134, 4.733, 8.964], [9.126, 5.378, 7.476], [7.634, 10.082, 6.434], [3.843, 5.244, 7.47], [9.786, 2.364, 17.201], [5.569, 7.664, 23.76], [5.568, 10.387, 23.567], [3.829, 2.192, 19.971], [9.069, 7.664, 23.759], [7.321, 5.178, 25.522], [0.235, 7.229, 19.774], [7.432, 3.716, 21.273], [9.071, 10.387, 23.568], [0.318, 2.737, 25.572], [9.069, 3.885, 25.149], [0.429, 2.179, 20.275], [9.08, 4.931, 21.486], [3.818, 5.178, 25.522], [9.067, 2.413, 23.759], [3.459, 7.673, 20.168], [3.818, 7.986, 25.574], [7.318, 2.736, 25.577], [8.799, 10.168, 21.487], [0.369, 0.802, 21.924], [5.393, 1.016, 19.846], [9.07, 9.134, 25.15], [0.319, 7.986, 25.573], [0.32, 10.428, 25.524], [7.451, 7.996, 18.151], [2.094, 4.878, 21.422], [0.165, 0.611, 17.478], [3.768, 6.259, 21.774], [7.366, 6.24, 21.943], [7.218, 8.827, 21.908], [0.382, 6.212, 21.826], [0.318, 5.178, 25.522], [2.07, 3.884, 25.148], [7.343, 7.658, 20.132], [3.848, 9.11, 21.607], [7.367, 10.022, 19.835], [7.319, 10.427, 25.524], [3.701, 2.461, 17.919], [2.994, 8.103, 18.245], [9.071, 5.138, 23.564], [4.111, 3.795, 21.203], [2.07, 10.387, 23.567], [5.57, 5.138, 23.566], [5.57, 2.413, 23.761], [7.289, 1.024, 21.923], [5.57, 3.884, 25.149], [7.318, 6.549, 24.048], [10.375, 7.748, 17.884], [9.405, 3.129, 15.374], [1.594, 8.577, 20.591], [2.07, 2.412, 23.759], [8.791, 9.145, 15.962], [3.819, 2.737, 25.575], [3.819, 1.298, 24.05], [5.792, 4.873, 21.487], [7.32, 7.986, 25.576], [2.068, 5.138, 23.566], [2.069, 9.134, 25.15], [9.022, 6.096, 19.88], [2.034, 3.472, 19.871], [0.318, 6.548, 24.048], [5.57, 9.134, 25.15], [0.318, 1.298, 24.049], [2.068, 7.664, 23.757], [3.819, 10.428, 25.525], [2.028, 6.035, 19.732], [0.222, 3.654, 21.635], [2.2, 10.278, 21.52], [6.166, 5.823, 19.73], [7.318, 1.298, 24.05], [3.818, 6.549, 24.048], [5.692, 10.068, 21.308], [7.431, 1.986, 19.749], [1.618, 5.617, 16.478], [2.122, 0.93, 19.801], [8.171, 2.885, 12.171], [7.912, 1.447, 17.557], [4.488, 10.48, 17.009], [2.362, 0.922, 17.016], [3.596, 7.851, 15.59], [3.733, 1.148, 21.883], [6.562, 8.058, 15.429], [4.43, 4.898, 14.007], [8.92, 9.787, 18.125], [9.865, 6.374, 14.88], [1.638, 7.674, 16.397], [10.423, 2.241, 11.596], [9.405, 0.87, 19.937], [2.642, 4.483, 17.909], [9.703, 3.225, 19.02], [1.241, 3.0, 16.762], [8.028, 1.972, 14.133], [7.228, 5.236, 17.266], [9.376, 8.597, 20.338], [0.8, 4.299, 14.932], [5.368, 8.339, 19.86], [5.76, 1.674, 16.769], [4.988, 8.397, 17.162], [8.342, 6.898, 16.477], [2.116, 0.58, 14.955], [3.801, 6.949, 13.711], [9.639, 0.631, 13.109]]}, "structure_after_r2SCAN": {"cell_angstrom": [10.5, 10.5, 31.0], "elements": "O Si Si O O O Si O O O O Si O Si Si O Si Si O O O Si Si O O O O O O O O O Si O O O Si Si O O O Si O O O O Si O Si O Si O O O O Si O O Si Si O O Si Si O O Si O Si O O O Hf O O Hf O O Hf O O O Hf Hf Hf O O Hf O O Hf O O Hf O O O Hf O O O O O O Hf Hf O O O O O O O O O O O Hf Hf O O O O O O Hf Hf O O Hf O O Hf Hf Hf O O O O Hf O Hf Hf Hf Dy O O O O O Dy O O O O Dy O Dy Dy O Dy O O Dy O O Dy O Dy Dy Dy O Dy O", "tags": "110111100111101011111011101101111001010000000011000001100111110010010000122122112221122122111222111111122111211212221221112122122211222221111221111111111111111111111111111111", "positions_angstrom": [[1.215, 2.481, 9.942], [1.68, 8.037, 9.567], [0.545, 3.571, 9.023], [9.944, 6.056, 12.263], [10.423, 4.581, 10.22], [6.13, 2.951, 14.918], [4.834, 3.15, 13.912], [4.433, 6.752, 5.436], [5.133, 9.379, 5.932], [9.547, 9.559, 10.926], [4.85, 5.501, 9.664], [10.0, 6.096, 10.638], [9.004, 1.481, 10.257], [8.955, 9.348, 7.073], [7.664, 9.283, 14.693], [5.259, 4.156, 5.492], [2.513, 1.165, 13.617], [9.529, 9.647, 12.536], [2.892, 0.363, 12.283], [4.691, 10.094, 10.476], [6.96, 0.229, 14.917], [8.358, 6.497, 8.327], [3.489, 9.617, 11.428], [6.238, 3.44, 18.489], [1.85, 6.459, 13.393], [4.256, 7.725, 7.874], [8.626, 6.464, 9.915], [10.695, 8.585, 13.037], [6.817, 6.023, 8.25], [4.988, 5.612, 17.39], [1.566, 2.463, 13.248], [8.113, 9.085, 13.134], [5.875, 0.28, 9.666], [9.848, 2.943, 8.049], [9.446, 10.3, 8.287], [3.992, 8.377, 12.284], [4.066, 5.213, 5.87], [0.306, 6.995, 13.295], [5.896, 3.523, 7.903], [5.955, 1.586, 5.977], [10.474, 4.151, 5.76], [6.244, 3.152, 6.357], [1.408, 8.662, 8.11], [2.59, 8.597, 5.869], [10.284, 9.016, 6.148], [8.441, 7.936, 7.647], [6.387, 4.97, 17.898], [6.139, 1.709, 10.394], [6.064, 0.06, 6.591], [7.864, 3.404, 6.17], [1.165, 8.214, 6.577], [2.559, 4.74, 5.423], [1.379, 4.453, 7.926], [7.274, 9.973, 9.751], [3.941, 1.781, 14.24], [1.242, 4.994, 6.374], [0.971, 6.608, 6.406], [2.613, 6.704, 9.55], [6.673, 2.931, 11.303], [8.824, 10.492, 9.779], [5.483, 3.205, 12.419], [6.903, 4.151, 10.266], [9.262, 3.897, 6.835], [3.867, 6.323, 8.663], [2.233, 9.204, 10.487], [5.434, 0.229, 8.091], [4.122, 8.143, 6.276], [0.412, 7.334, 10.247], [6.134, 4.733, 8.964], [9.126, 5.378, 7.476], [7.634, 10.082, 6.434], [3.843, 5.244, 7.47], [10.098, 2.575, 16.894], [5.967, 7.59, 23.324], [5.965, 10.314, 23.131], [4.204, 2.188, 19.574], [9.466, 7.59, 23.323], [7.718, 5.104, 25.086], [0.639, 7.244, 19.32], [7.814, 3.672, 20.898], [9.469, 10.313, 23.131], [0.716, 2.663, 25.136], [9.466, 3.811, 24.712], [0.788, 2.088, 19.81], [9.502, 4.86, 20.996], [4.215, 5.104, 25.086], [9.464, 2.339, 23.323], [3.83, 7.611, 19.795], [4.215, 7.912, 25.138], [7.716, 2.662, 25.141], [9.141, 10.117, 21.083], [0.786, 0.766, 21.483], [5.759, 0.983, 19.3], [9.468, 9.06, 24.714], [0.717, 7.912, 25.137], [0.717, 10.355, 25.088], [7.849, 7.983, 17.801], [2.447, 4.803, 21.003], [0.482, 0.875, 17.434], [4.16, 6.208, 21.367], [7.779, 6.189, 21.514], [7.548, 8.805, 21.488], [0.755, 6.136, 21.411], [0.715, 5.105, 25.086], [2.467, 3.81, 24.712], [7.726, 7.624, 19.742], [4.237, 9.067, 21.191], [7.722, 9.992, 19.416], [7.716, 10.353, 25.088], [4.049, 2.452, 17.523], [3.232, 8.023, 17.902], [9.468, 5.064, 23.128], [4.477, 3.755, 20.83], [2.467, 10.313, 23.131], [5.967, 5.064, 23.13], [5.967, 2.339, 23.325], [7.615, 0.986, 21.497], [5.967, 3.811, 24.713], [7.716, 6.475, 23.612], [10.744, 7.964, 17.517], [9.755, 3.276, 15.037], [1.961, 8.518, 20.264], [2.467, 2.339, 23.323], [8.996, 9.208, 15.639], [4.216, 2.663, 25.138], [4.216, 1.224, 23.614], [6.18, 4.828, 21.062], [7.717, 7.912, 25.14], [2.465, 5.064, 23.129], [2.467, 9.06, 24.713], [9.454, 6.078, 19.421], [2.408, 3.416, 19.439], [0.715, 6.474, 23.611], [5.967, 9.061, 24.714], [0.715, 1.224, 23.613], [2.466, 7.591, 23.321], [4.216, 10.354, 25.089], [2.397, 5.971, 19.34], [0.628, 3.566, 21.215], [2.593, 10.229, 21.084], [6.585, 5.817, 19.34], [7.715, 1.225, 23.614], [4.216, 6.475, 23.612], [6.047, 10.05, 20.837], [7.784, 2.003, 19.376], [1.862, 5.66, 16.228], [2.529, 0.873, 19.374], [8.015, 2.871, 12.244], [8.268, 1.543, 17.102], [4.609, 10.323, 16.757], [2.616, 0.921, 16.759], [3.884, 7.617, 15.248], [4.177, 1.083, 21.433], [6.826, 7.947, 15.15], [3.798, 4.411, 14.173], [9.279, 9.837, 17.737], [10.306, 6.59, 14.777], [1.842, 7.711, 15.925], [10.343, 2.35, 11.587], [9.68, 0.887, 19.618], [3.055, 4.543, 17.503], [9.938, 3.308, 18.779], [1.588, 3.044, 16.448], [8.116, 2.027, 14.178], [7.63, 5.121, 16.912], [9.754, 8.55, 19.985], [1.322, 4.278, 14.592], [5.716, 8.289, 19.41], [5.925, 1.483, 16.626], [5.208, 8.253, 16.827], [8.61, 6.886, 16.145], [1.999, 0.238, 14.833], [4.056, 6.656, 13.432], [9.678, 0.676, 13.069]]}, "notes_on_the_results": {"known_limit": "Where our DFT code holds a lanthanide's 4f shell in the core, it uses pslibrary's PAW files with an added f projector. That projector was set by agreement with VASP, so a repeat in VASP isn't wholly independent. "}, "run_times": ["melt and quench of 2 cells with the learned potential PET-MAD, 64 runs (174 atoms): 2,479 to 5,408 s each on 4 vCPUs (AMD EPYC, Intel Xeon).", "r²SCAN relaxation in our DFT code, 127 runs (174 atoms): 151 to 1,354 s each on 16 vCPUs (AMD EPYC, Intel Xeon).", "HSE06 single point in our DFT code, 4 runs (174 atoms): 646 to 1,273 s each on 16 vCPUs (AMD EPYC, Intel Xeon)."]}